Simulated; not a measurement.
{"formula": "HoPo", "space_group": "Fm-3m", "property": "plasma frequency and Fermi velocity", "method": {"name": "r²SCAN+rVV10", "program": "Our DFT code and BoltzTraP2 26.3.1", "known_error": "In our tests on 28 metals, its plasma frequencies missed the measured ones by 13% in the median and were mostly too high, most of all in the magnets Fe and FeSn, at 1.7 and 2.6 times the measured."}, "notes": ["BoltzTraP2 interpolated the bands from 120 irreducible k-points. The sums over the Fermi surface are at 300 K, without spin–orbit coupling. The plasma frequency is Drude's, unscreened. All electrons are taken to have one mean free path λ, which isn't calculated. Correlations that make electrons heavier are left out.", "The remaining notes are on the crystal's structure and ground state.", "A real form can lie above another if it is made at high pressure or temperature. DFT can also misrank two forms, as r²SCAN puts rutile above anatase, and hcp Co above bcc.", "One compound that might be among its lowest competing phases, Ho₈Po₃ (structure by analogy, space group C2/m, with 44 atoms in its primitive cell), went uncalculated, so the energy above the hull may be too low.", "Nearly all the compounds of Po from which the hull is built are copies of like elements' compounds, so a missing competing phase is likelier than usual.", "Ho is calculated as trivalent, with its 4f electrons held in the core, so their moment and levels are left out. Its PAW file is pslibrary's, regenerated with an added f projector that was set by agreement with VASP.", "The ground state's values with spin–orbit coupling are our DFT code's without it, plus the changes that VASP finds in r²SCAN, since our DFT code can't add it with our PAW files that hold 4f electrons in the core."], "structure": {"cell": {"a": 6.242}, "sites": [["Ho", "4a", 0, 0, 0], ["Po", "4b", 0.5, 0.5, 0.5]], "relaxed_in": "r²SCAN+rVV10", "starting_structure": "a measured one from the Crystallography Open Database"}, "values": {"plasma_frequency_eV": 5.62, "rms_fermi_velocity_1e5_m_per_s": 7.5, "resistivity_times_mean_free_path_1e-16_ohm_m2": 12.5}, "ground_state": {"method": "r²SCAN+rVV10", "program": "our DFT code", "energy_above_hull_meV_per_atom": 81, "magnetic_order_without_4f_moments": "none"}, "notes_on_the_results": {"notes": ["On their own k-mesh, these sums have 0.65 states per eV and atom at the Fermi level.", "The remaining notes are on the crystal's structure and ground state.", "The crystal lies 81 meV per atom above another structure of this formula, one built by analogy with a form of YTe, in space group P-6m2."]}, "run_times": {"this_property": ["Our DFT code, r²SCAN+rVV10 single point with band energies, 3 runs (2 atoms, 9×9×9 k-mesh): from 4 s (bands at 56 k-points) to 9 s (bands at 320 k-points) on 4 vCPUs (AMD EPYC), summing to 19 s.", "BoltzTraP2, band interpolation and Boltzmann transport, 2 runs (2 atoms, 6 bands): 13 s (120 irreducible k-points) and 14 s (56 irreducible k-points) on 4 vCPUs (AMD EPYC).", "Together these used 3.1 vCPU-minutes."]}}